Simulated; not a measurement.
{"material": "amorphous Sc₀.₈Pr₀.₂O₁.₅ on GaN", "family": "amorphous insulators on GaN and silicon carbide", "design": {"channel": "GaN", "host": "Sc", "guest": "Pr", "share": 0.2, "nitrogen": 0}, "what": "one cell of amorphous Sc₀.₈Pr₀.₂O₁.₅", "formula": "Pr8Sc32O60", "method": "Quenched from the melt with the learned potential PET-MAD, which also gave the vibrations, and relaxed with its cell in r²SCAN (our DFT code). The gap with vibrations is from one snapshot, so its difference from the gap at rest is noisy. A gap is at Γ. It passes over one filled level for every 20 anions, and up to as many empty ones that are spread over fewer than ten atoms. Our DFT code is version 0.2.0, and VASP is version 6.6.1, in our patched build r10. PET-MAD gives forces in two ways, as the gradient of its energy and by a quicker direct prediction, which needn't agree with it. This cell was quenched with the gradient, and the glasses in the method's own check against measurements with the direct forces. The optical permittivity is from r²SCAN in VASP.", "check_against_measurements": {"summary": "Barriers for holes were compared with 18 photoemission values from three groups, mostly of simple oxides on GaN. A change of insulator within one group's values was 0.63 eV off, against 1.03 eV for predicting no change, but among the metal oxides alone it was hardly better than predicting no change. Barriers for electrons failed the same check (1.6 eV off, no better than no change), and oxynitrides, the interface's own dipole and the other properties are unchecked.", "properties": {"barrier for holes": {"bar": "missed, with an error in a change of 0.63 eV, where 0.5 was allowed and predicting no change gives 1.03", "least_change_taken_as_resolved": "0.65 eV"}}, "failed": {"barrier for electrons": "an error in a change of 1.63 eV, against a bar of 0.50 and 1.60 for predicting no change"}}, "known_limit": "Against 12 measured cases on GaN and SiC, ten of this method's conduction edges were within about 0.8 eV, as often high as low. MgO's was about 3 eV too low, and that of an oxide of Al and Ti 1.5 eV too high. So a change in the barrier for electrons between insulators was no better than predicting none. Where our DFT code holds a lanthanide's 4f shell in the core, it uses pslibrary's PAW files with an added f projector. That projector was set by agreement with VASP, so a repeat in VASP isn't wholly independent.", "caveats": ["The learned potential treated Pr as La. DFT has Pr with its 4f shell in the core, so the edges leave out any 4f levels.", "By our own rule, a cell is partly crystallised if its cations' strongest Bragg peak is over half a perfect crystal's. Glassy ones have 0.15 to 0.4 of it, and some lie between.", "The hybrid's gaps of these glasses can miss those of real films by about 2 eV either way. Silica's is 9.9 eV against a measured 8.9 (Afanas'ev and Stesmans, 2000), and MgO's barriers on GaN are 2.3 eV for holes and 0.1 for electrons, against a measured 1.2 and 2.8 (Supardan and colleagues, 2019)."], "quench_ps": 14.1, "partly_crystallised": false, "density_g_cm3": 4.389, "optical_permittivity_zz": 4.152, "gap_ev": {"r2scan": 4.268, "hse06": 5.372, "dielectric_dependent_pbe0": 6.036, "dielectric_dependent_pbe0_with_vibrations": 5.588}, "cations": {"Pr": {"anions_around": 6.875, "median_bond_angstrom": 2.483}, "Sc": {"anions_around": 5.781, "median_bond_angstrom": 2.1}}, "largest_force_left_ev_angstrom": 0.03, "structure_from_learned_potential": {"lattice_angstrom": [[11.046, 0.0, 0.0], [0.0, 11.046, 0.0], [0.0, 0.0, 11.046]], "sites_fractional": [["O", 0.404, 0.8476, 0.8887], ["Sc", 0.0795, 0.9563, 0.4134], ["Sc", 0.5457, 0.1105, 0.2391], ["O", 0.6183, 0.7435, 0.0238], ["Pr", 0.1937, 0.7527, 0.1711], ["O", 0.1023, 0.5124, 0.5254], ["Sc", 0.0466, 0.6836, 0.9166], ["Pr", 0.438, 0.2829, 0.4728], ["O", 0.8837, 0.3772, 0.7316], ["Sc", 0.2022, 0.4491, 0.6968], ["Sc", 0.0097, 0.2264, 0.1581], ["O", 0.964, 0.0527, 0.0968], ["O", 0.0454, 0.089, 0.8116], ["O", 0.6713, 0.4465, 0.5751], ["O", 0.6347, 0.6763, 0.7547], ["Sc", 0.4205, 0.6041, 0.2816], ["O", 0.1877, 0.2071, 0.0821], ["O", 0.0423, 0.3969, 0.2361], ["Sc", 0.6266, 0.0471, 0.6897], ["O", 0.2244, 0.9162, 0.3192], ["O", 0.6348, 0.2085, 0.3751], ["Sc", 0.4302, 0.6801, 0.9784], ["O", 0.3701, 0.4157, 0.6404], ["O", 0.0908, 0.1251, 0.3178], ["O", 0.51, 0.0126, 0.0864], ["O", 0.0239, 0.7915, 0.5049], ["O", 0.7765, 0.1522, 0.6509], ["O", 0.5576, 0.4163, 0.8058], ["O", 0.534, 0.2147, 0.6633], ["Sc", 0.699, 0.3451, 0.2588], ["Sc", 0.7311, 0.7812, 0.872], ["Sc", 0.4096, 0.2907, 0.79], ["O", 0.2993, 0.1227, 0.8176], ["O", 0.507, 0.5236, 0.0733], ["O", 0.2842, 0.6644, 0.4065], ["O", 0.6064, 0.2585, 0.1321], ["Sc", 0.4119, 0.0158, 0.9366], ["O", 0.7793, 0.6896, 0.499], ["Sc", 0.5961, 0.3798, 0.9854], ["Sc", 0.1318, 0.2292, 0.4732], ["O", 0.7475, 0.8946, 0.7169], ["O", 0.1073, 0.8545, 0.8357], ["O", 0.8076, 0.9161, 0.9668], ["Sc", 0.5577, 0.8589, 0.1795], ["Pr", 0.3416, 0.349, 0.1234], ["O", 0.2438, 0.8598, 0.6266], ["Sc", 0.2696, 0.7647, 0.7972], ["Sc", 0.162, 0.6863, 0.5475], ["Pr", 0.3937, 0.8643, 0.4649], ["O", 0.7589, 0.4606, 0.0833], ["Sc", 0.6404, 0.5673, 0.4304], ["Sc", 0.6871, 0.3185, 0.7109], ["O", 0.8417, 0.2358, 0.2384], ["Sc", 0.5082, 0.5549, 0.6937], ["O", 0.5915, 0.6888, 0.2872], ["O", 0.5539, 0.927, 0.5784], ["Sc", 0.1474, 0.2313, 0.8968], ["Sc", 0.0763, 0.9701, 0.9769], ["O", 0.4975, 0.9543, 0.3193], ["O", 0.8921, 0.7134, 0.8214], ["O", 0.5203, 0.665, 0.5342], ["O", 0.4046, 0.749, 0.1587], ["Sc", 0.8792, 0.4077, 0.9218], ["Sc", 0.6712, 0.6163, 0.1386], ["O", 0.2464, 0.3456, 0.401], ["O", 0.2321, 0.6852, 0.9727], ["Pr", 0.7221, 0.101, 0.0039], ["O", 0.9789, 0.5413, 0.0059], ["Sc", 0.9531, 0.2038, 0.6783], ["Pr", 0.8924, 0.4718, 0.5391], ["Sc", 0.9274, 0.5278, 0.1813], ["Pr", 0.9537, 0.8768, 0.6981], ["Sc", 0.2439, 0.0705, 0.2118], ["Sc", 0.2036, 0.0534, 0.676], ["O", 0.5231, 0.4527, 0.3368], ["O", 0.2738, 0.5318, 0.2042], ["O", 0.7895, 0.4956, 0.3318], ["O", 0.9256, 0.9126, 0.3263], ["Sc", 0.6539, 0.7757, 0.6085], ["O", 0.3804, 0.1831, 0.259], ["O", 0.1287, 0.2731, 0.667], ["Sc", 0.8968, 0.7365, 0.3667], ["O", 0.7336, 0.2909, 0.8971], ["O", 0.0351, 0.0507, 0.5674], ["O", 0.9441, 0.2709, 0.498], ["O", 0.2376, 0.9689, 0.06], ["Pr", 0.8212, 0.1094, 0.3951], ["O", 0.2772, 0.1166, 0.5264], ["O", 0.2439, 0.3756, 0.8591], ["O", 0.5767, 0.0494, 0.8574], ["O", 0.4482, 0.2714, 0.963], ["Sc", 0.1588, 0.4935, 0.3422], ["O", 0.8265, 0.7095, 0.1919], ["O", 0.0323, 0.6325, 0.2988], ["Sc", 0.8693, 0.8927, 0.1383], ["O", 0.0233, 0.8109, 0.0582], ["O", 0.986, 0.2832, 0.9765], ["O", 0.7154, 0.9881, 0.2044], ["O", 0.1473, 0.6314, 0.7253], ["O", 0.39, 0.6238, 0.8029]]}, "structure_after_r2scan": {"lattice_angstrom": [[11.146, -0.032, 0.187], [-0.032, 11.009, -0.159], [0.187, -0.159, 10.876]], "sites_fractional": [["O", 0.4127, 0.8424, 0.8834], ["Sc", 0.0707, 0.9594, 0.415], ["Sc", 0.5483, 0.1136, 0.2364], ["O", 0.6221, 0.7407, 0.0267], ["Pr", 0.1961, 0.7473, 0.1717], ["O", 0.0802, 0.5321, 0.5129], ["Sc", 0.0455, 0.6954, 0.9149], ["Pr", 0.4383, 0.2888, 0.4696], ["O", 0.8668, 0.3821, 0.7291], ["Sc", 0.229, 0.4697, 0.737], ["Sc", 0.0122, 0.2221, 0.1566], ["O", 0.9575, 0.0541, 0.0994], ["O", 0.0355, 0.093, 0.8087], ["O", 0.6581, 0.4459, 0.5753], ["O", 0.6252, 0.6716, 0.7653], ["Sc", 0.4284, 0.5848, 0.2509], ["O", 0.1717, 0.1814, 0.0553], ["O", 0.0566, 0.3975, 0.2227], ["Sc", 0.6247, 0.0448, 0.6746], ["O", 0.2191, 0.8967, 0.3399], ["O", 0.6316, 0.2091, 0.3767], ["Sc", 0.4343, 0.6783, 0.9691], ["O", 0.3746, 0.4047, 0.6489], ["O", 0.1096, 0.1211, 0.3194], ["O", 0.5244, 0.0099, 0.0746], ["O", 0.0139, 0.8042, 0.5177], ["O", 0.7802, 0.1452, 0.64], ["O", 0.5548, 0.409, 0.8132], ["O", 0.5361, 0.2101, 0.6545], ["Sc", 0.7031, 0.3447, 0.2595], ["Sc", 0.7344, 0.7753, 0.8717], ["Sc", 0.4136, 0.2746, 0.793], ["O", 0.2958, 0.1159, 0.8153], ["O", 0.5067, 0.5225, 0.0787], ["O", 0.2812, 0.6532, 0.4057], ["O", 0.624, 0.2477, 0.1291], ["Sc", 0.4129, 0.0163, 0.9372], ["O", 0.7755, 0.685, 0.5015], ["Sc", 0.5912, 0.3704, 0.9927], ["Sc", 0.138, 0.2332, 0.4738], ["O", 0.7395, 0.8938, 0.7219], ["O", 0.1178, 0.871, 0.8383], ["O", 0.8111, 0.9122, 0.965], ["Sc", 0.5533, 0.8598, 0.1737], ["Pr", 0.3054, 0.3359, 0.1063], ["O", 0.258, 0.8588, 0.6213], ["Sc", 0.272, 0.768, 0.7965], ["Sc", 0.1513, 0.693, 0.548], ["Pr", 0.4021, 0.8339, 0.4557], ["O", 0.7575, 0.4597, 0.0828], ["Sc", 0.6366, 0.5674, 0.4294], ["Sc", 0.6837, 0.3154, 0.7093], ["O", 0.8504, 0.2453, 0.25], ["Sc", 0.5122, 0.5427, 0.6935], ["O", 0.5828, 0.6943, 0.2909], ["O", 0.5668, 0.9197, 0.5554], ["Sc", 0.1331, 0.2369, 0.8797], ["Sc", 0.0978, 0.9843, 0.9944], ["O", 0.4512, 0.9647, 0.2987], ["O", 0.8977, 0.7192, 0.8142], ["O", 0.5179, 0.6605, 0.5429], ["O", 0.4061, 0.7433, 0.1498], ["Sc", 0.871, 0.4094, 0.9226], ["Sc", 0.6803, 0.6199, 0.1424], ["O", 0.2464, 0.3548, 0.4024], ["O", 0.2303, 0.6891, 0.9662], ["Pr", 0.7141, 0.0946, 0.9917], ["O", 0.9745, 0.5496, 0.9995], ["Sc", 0.9534, 0.2157, 0.6769], ["Pr", 0.8863, 0.4772, 0.5414], ["Sc", 0.935, 0.5244, 0.1801], ["Pr", 0.9482, 0.9046, 0.7171], ["Sc", 0.2782, 0.045, 0.2423], ["Sc", 0.2114, 0.0415, 0.6706], ["O", 0.5336, 0.4496, 0.3303], ["O", 0.2711, 0.5308, 0.1909], ["O", 0.793, 0.4992, 0.3309], ["O", 0.9145, 0.9193, 0.3342], ["Sc", 0.6518, 0.7715, 0.6139], ["O", 0.3851, 0.1949, 0.2507], ["O", 0.1183, 0.3044, 0.696], ["Sc", 0.8959, 0.7397, 0.3708], ["O", 0.7298, 0.2842, 0.8936], ["O", 0.0468, 0.0609, 0.5715], ["O", 0.9522, 0.2742, 0.4995], ["O", 0.2552, 0.9594, 0.0801], ["Pr", 0.8152, 0.1139, 0.4002], ["O", 0.2823, 0.1336, 0.5326], ["O", 0.2596, 0.3729, 0.8853], ["O", 0.5679, 0.0542, 0.8439], ["O", 0.4509, 0.2537, 0.9702], ["Sc", 0.1622, 0.5, 0.343], ["O", 0.8268, 0.7133, 0.195], ["O", 0.0329, 0.6394, 0.2905], ["Sc", 0.8686, 0.8968, 0.1392], ["O", 0.0298, 0.8223, 0.0646], ["O", 0.9794, 0.2912, 0.9777], ["O", 0.7049, 0.9867, 0.2135], ["O", 0.1466, 0.6386, 0.7282], ["O", 0.3749, 0.6073, 0.7957]]}, "run_times": ["r²SCAN and HSE06 on the channel's crystal in our DFT code (4 atoms): 11 s on 16 vCPUs (Intel Xeon).", "melt and quench of the insulator on the channel with PET-MAD, 10 runs (287 atoms): 831 to 2,066 s each on 16 vCPUs (AMD EPYC).", "r²SCAN relaxation of the stack in our DFT code, 10 runs (377 atoms): 395 to 1,135 s each on 16 vCPUs (AMD EPYC, Intel Xeon).", "melt, quench and vibrations of the glass with PET-MAD, on its energy's gradient, 6 runs (100 atoms): 3,071 to 3,277 s each on 4 vCPUs (AMD EPYC).", "r²SCAN relaxation of the glass in our DFT code, 6 runs (100 atoms): 105 to 615 s each on 16 vCPUs (AMD EPYC, Intel Xeon).", "levels of the glass in our DFT code, once with HSE06 and twice with dielectric-dependent PBE0, 6 runs (100 atoms): 379 to 665 s each on 16 vCPUs (Intel Xeon)."]}